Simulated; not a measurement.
{"material": "amorphous Al₈₂Si₁₈ oxynitride with 50% N", "nominal_atomic_percent": {"Al": 36.09, "N": 27.99, "O": 27.99, "Si": 7.92}, "how_its_cells_were_made": "The learned potential PET-MAD-S 1.6 cooled 6 melts of about 100 atoms (starting temperature 3600 to 4400 K) at 79 to 96 K/ps, with its pressure corrected to DFT's, to 45% of their starting temperature, and then to 300 K in a few ps. VASP, in r²SCAN+rVV10 without spin, then relaxed each glass's atoms and volume at 0 K. Springs kept the hot anions from pairing. So fast a quench leaves more disorder than a real glass has, and the composition may really crystallise or unmix.", "cell": "Number 2 of 6. One cell's values scatter about the glass's.", "atoms_in_the_cell": {"Al": 36, "N": 28, "O": 28, "Si": 8}, "structure": {"method": "A learned potential's quench, last relaxed in r²SCAN+rVV10 by our DFT code.", "cubic_cell_side_angstrom": 10.271, "positions_angstrom": {"Al": [[5.28, 0.87, 0.73], [2.98, 1.48, 3.45], [5.57, 2.98, 3.94], [2.86, 0.36, 0.44], [2.46, 7.19, 6.5], [3.18, 8.2, 9.94], [4.3, 2.04, 6.44], [0.38, 7.85, 1.12], [6.95, 0.23, 3.46], [1.98, 4.46, 6.98], [8.54, 2.5, 3.28], [9.97, 4.81, 2.24], [9.16, 2.53, 0.38], [3.8, 3.16, 1.71], [8.21, 10.0, 0.93], [10.25, 10.07, 3.61], [1.49, 3.24, 10.05], [0.15, 7.09, 4.14], [8.66, 7.88, 8.85], [7.54, 7.96, 3.64], [2.3, 9.04, 2.67], [7.12, 9.29, 6.52], [10.02, 8.7, 6.66], [5.59, 6.18, 9.57], [4.78, 7.15, 2.13], [7.34, 2.01, 5.97], [4.25, 3.48, 9.07], [5.94, 4.38, 6.87], [7.63, 6.78, 0.9], [6.95, 1.8, 8.64], [2.23, 4.72, 4.02], [8.35, 6.36, 6.14], [2.93, 5.69, 0.99], [0.32, 0.3, 9.23], [6.67, 3.54, 0.66], [8.97, 4.38, 8.16]], "N": [[5.98, 2.52, 7.08], [9.09, 2.66, 6.01], [4.03, 8.58, 3.05], [3.78, 5.64, 2.87], [3.1, 3.07, 7.55], [4.22, 6.84, 0.36], [0.59, 1.12, 7.53], [3.39, 0.6, 7.14], [6.37, 9.24, 4.69], [8.66, 6.87, 4.45], [0.58, 8.37, 2.92], [1.36, 6.43, 0.27], [3.12, 4.0, 0.24], [0.65, 4.11, 8.62], [8.11, 3.16, 9.27], [5.43, 4.37, 5.09], [9.52, 0.79, 0.31], [3.0, 5.66, 5.54], [5.62, 9.15, 7.56], [7.96, 0.62, 7.04], [4.49, 9.67, 10.04], [7.04, 1.91, 4.17], [1.95, 1.45, 9.59], [3.74, 1.28, 1.76], [5.53, 2.38, 9.92], [6.79, 7.63, 9.55], [1.94, 9.08, 0.75], [8.34, 7.98, 7.0]], "O": [[6.58, 7.39, 2.24], [3.7, 8.57, 5.78], [9.89, 10.07, 5.45], [1.78, 6.11, 7.78], [0.27, 3.55, 1.07], [5.48, 3.39, 2.22], [5.04, 4.98, 8.36], [10.22, 8.93, 8.46], [0.89, 5.62, 3.33], [0.92, 7.71, 5.76], [8.05, 3.06, 1.69], [1.85, 0.2, 3.67], [9.1, 6.1, 1.56], [8.93, 8.32, 0.44], [1.28, 3.73, 5.38], [3.03, 8.25, 8.07], [6.64, 0.37, 1.74], [7.49, 5.14, 7.16], [2.62, 3.22, 3.12], [9.79, 1.4, 3.23], [5.38, 6.95, 4.72], [8.38, 9.47, 2.95], [9.75, 5.2, 6.31], [9.32, 4.03, 3.79], [7.05, 0.05, 9.58], [9.42, 6.19, 8.86], [4.27, 1.83, 4.65], [6.63, 5.3, 0.44]], "Si": [[0.77, 5.78, 9.08], [9.56, 1.1, 6.52], [2.2, 1.56, 7.88], [3.99, 9.34, 7.25], [5.94, 9.13, 9.23], [4.81, 8.49, 4.52], [9.93, 3.91, 5.33], [4.44, 5.62, 4.54]]}}, "density": {"method": "The volume that VASP's r²SCAN+rVV10 gave after the learned potential's quench.", "known_error": "It was 4% from the measured density (root mean square) in 45 oxide glasses and dense films.", "g_per_cm3": 3.12}, "thermal_conductivity": {"method": "Calculated by the harmonic theory of Allen and Feldman, in r²SCAN+rVV10 without spin, by our plane-wave PAW DFT code. That relaxed the cell's atoms again at its volume, to 0.003 eV/Å, and found its force constants by perturbation theory, at 500 eV and Γ. They were interpolated to 4×4×4 wavevectors, with the long-ranged forces of the Born charges. A mode's diffusivity sums its couplings to the others by the heat flux, and we gave that sum's delta function a Gaussian's standard deviation of 1.6 meV, which is four spacings of the lower half of the modes. The modes have Bose–Einstein statistics, and the structure is frozen at every temperature. Anharmonicity, the long free paths of sound waves, any electrons' heat and a film's interfaces are left out.", "known_error": "It usually reads low, and it failed its check on films. For about 55 bulk oxide glasses at room temperature, it gave a median 0.8 of the measured value, and 0.65 to 1.1 for eight in ten. About a quarter of those were measured as diffusivities, which we multiplied by our own heat capacities. For 19 oxide and nitride films the median was 0.8 too, but that range was 0.5 to 1.6, and it predicted the changes between one laboratory's films no better than assuming none. In–Zn and In–Ga–Zn oxides read 0.45 to 0.75, and no oxide of Hf or Zr could be checked. Other temperatures are nearly unchecked, and the cold values can be much lower still, as Si₃N₄'s was at 100 K.", "cautions": ["Some of these results are doubtful; see the notes after them."], "at_300_k_w_per_m_k": 1.57, "along_x_y_and_z_at_300_k_w_per_m_k": [1.56, 1.54, 1.62], "by_temperature_w_per_m_k": {"100 K": 0.586, "150 K": 0.949, "200 K": 1.22, "250 K": 1.42, "300 K": 1.57, "400 K": 1.76, "500 K": 1.87, "600 K": 1.94}, "notes_on_the_results": {"cautions": ["In this cell, halving or doubling the Gaussian changes the value at 100 K by 12%."]}}, "dielectric_response": {"method": "Perturbation theory in r²SCAN+rVV10 by our DFT code, on a shifted 2×2×2 mesh, with the ions' part from the harmonic modes at Γ. One soft mode can dominate that part in a cell.", "known_error": "These weren't themselves checked against measurements. In 356 oxide cells both constants were a median 2% above those of a method in VASP, whose static constant erred by about 25% against measured oxides. That one was 1.6 to 1.8 times too high for five of nine films with much La or Zr, and only 0.4 to 0.6 of the four highest measured constants, those of Nb₂O₅, SrTa₂O₆, LaLuO₃ and a bismuth borate.", "electronic_dielectric_constant": 3.53, "static_dielectric_constant": 11.6, "mean_born_charges_e": {"Al": 2.73, "N": -2.36, "O": -2.04, "Si": 3.11}}, "run_times": ["r²SCAN+rVV10 relaxation, perturbation theory with a field and Allen–Feldman sums in our DFT code (100 atoms): 605 s on 16 vCPUs (AMD EPYC)."]}